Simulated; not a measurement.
{"series": "Interstitial Ti at the dislocations of Ge", "what_changes": "the dislocation", "about": "These values are gathered from the members' own records, and the series may have further members that aren't given here. A pair of members is compared in the methods that have both. The methods disagree on it if two put it in opposite orders, each by more than any stated margin, and it's otherwise too close to tell if one is within that margin. Signs are counted likewise. A percentage is null where the mean size is within the margin. Agreement between methods doesn't show that they're right.", "quantities": [{"quantity": "the binding energy at the best place found, with the Fermi level at mid-gap unless a note says otherwise, in eV (positive for attraction)", "methods_and_checks": ["Plane-wave PAW DFT, on periodic arrays of dislocations 1 to 4 nm apart. r²SCAN relaxed the structures, and the other methods are single points. This kind of calculation missed its small check against measurements. In Si, r²SCAN binds neutral O 44% and neutral B 90% more strongly than measured, and neutral Au 53% more weakly, though measurements average over sites. A weaker check of sites, mostly against images of nitride alloys, passed with 9 of 10: in eight cases in GaN, AlN and diamond (four from one experiment) r²SCAN puts the solute on the observed side of the core, as its size alone would, and in GaN it picks the dislocation that gathers more Al, but not the one that gathers more Mg. Binding energies in other hosts, and the charge levels, are unchecked."], "members": [{"member": "30° Shockley partial", "note": "Its charge is 0 at the core and +1 in the perfect crystal. Its record lists doubts.", "r²SCAN": 0.25, "HSE06": 0.2, "dielectric-dependent r²SCAN hybrid": 0.22}, {"member": "90° Shockley partial (double period)", "note": "Its charge is 0 at the core and +1 in the perfect crystal. Its record lists doubts.", "r²SCAN": 0.96, "HSE06": 0.77, "dielectric-dependent r²SCAN hybrid": 0.9}, {"member": "90° Shockley partial (single period)", "note": "Its charge is 0 at the core and +1 in the perfect crystal. Its record lists doubts.", "r²SCAN": 1.27, "HSE06": 1.09, "dielectric-dependent r²SCAN hybrid": 1.21}, {"member": "Lomer edge dislocation", "note": "Its charge is +1 at the core and +2 in the perfect crystal. Its Fermi level is 12% of the way up the gap. In r²SCAN the clean cell would itself take up charge at that Fermi level, so the neutral line isn't the true reference there. Its record lists other doubts.", "r²SCAN": 0.73, "HSE06": 0.44, "dielectric-dependent r²SCAN hybrid": 0.63}, {"member": "perfect screw dislocation (glide set)", "note": "Its charge is −1 at the core and +1 in the perfect crystal. Its Fermi level is 48% of the way up the gap. In r²SCAN the clean cell would itself take up charge at that Fermi level, so the neutral line isn't the true reference there. Its record lists other doubts.", "r²SCAN": 1.2, "HSE06": 1.07, "dielectric-dependent r²SCAN hybrid": 1.14}], "agreement": {"margin": 0.03, "all methods": {"on_each_member's_sign": {"agree": 5, "disagree": 0}, "on_each_pair's_order": {"agree": 9, "disagree": 0, "too_close_to_tell": 1}}, "HSE06 against r²SCAN": {"on_each_member's_sign": {"agree": 5, "disagree": 0}, "on_each_pair's_order": {"agree": 9, "disagree": 0, "too_close_to_tell": 1}, "mean_difference": -0.168, "mean_absolute_difference_as_percent_of_the_mean_size": 19.0, "mean_absolute_difference_in_changes_between_members_as_percent_of_their_mean_size": 21.5}, "dielectric-dependent r²SCAN hybrid against r²SCAN": {"on_each_member's_sign": {"agree": 5, "disagree": 0}, "on_each_pair's_order": {"agree": 10, "disagree": 0}, "mean_difference": -0.062, "mean_absolute_difference_as_percent_of_the_mean_size": 7.0, "mean_absolute_difference_in_changes_between_members_as_percent_of_their_mean_size": 5.6}}}]}